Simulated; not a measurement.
{"formula": "La3Cu3Sb4", "space_group": "I-43d", "property": "point defect", "of": {"defect": "Tb on La's site"}, "method": {"name": "HSE06 supercell at one k-point, with the atoms held where r²SCAN left them after a search in PBEsol, and corrected for its size, with the 4f electrons of Tb held in the core, as many as Tb³⁺ has", "program": "VASP 6.6.1, with our DFT code for the band gap and the permittivities, and pydefect 0.10.1 for the correction", "known_error": "This sort of defect wasn't checked systematically, but donors' levels deeper than 0.1 eV were 0.3 eV from measured ones on average, and anion vacancies' 0.5 eV; any level at which the 4f shell of Tb gains or loses an electron is missing, and so is any charge that needs one."}, "notes": ["Charges from +2 to −2 were calculated, in a supercell of 60 atoms whose images lie 9.9 Å apart. There, at one mean-value k-point, away from Γ, VASP relaxed 15 defect structures with PBEsol, and then, with r²SCAN, the best at each charge that the defect held. A relaxation stops, often at its first step in the second functional, once it is predicted to gain under 4 meV more in the first or 8 meV in the second, and that gain is counted. One that runs out of steps may have up to 50 meV left. The size correction (after Kumagai and Oba) uses a static permittivity of 25, from our DFT code's perturbation theory with r²SCAN. That functional gives this crystal a direct gap of only 0.43 eV, so the permittivity is a rough one, from a coarse k-mesh that avoids the points of high symmetry.", "An electron that might trap itself beside it wasn't sought. Only the nearest neighbours are listed, so longer bonds may be left out."], "caution": "Some of these results are doubtful; see the notes after them.", "values": {"host_band_gap_eV": 0.54, "stable_charges": [0], "transition_levels": []}, "structure": {"cell": {"a": 9.888}, "sites": [["La", "12a", 0.375, 0, 0.25], ["Cu", "12b", 0.875, 0, 0.25], ["Sb", "16c", 0.0779, 0.0779, 0.0779]], "relaxed_in": "r²SCAN", "starting_structure": "a calculated one from the Materials Project"}, "ground_state": {"method": "r²SCAN", "program": "our DFT code", "energy_above_hull_meV_per_atom": 0, "magnetic_order": "none"}, "notes_on_the_results": {"notes": ["VASP then ran HSE06 on one of the defect's structures and on the perfect cell, with the atoms held. Those are the states that were stable in r²SCAN or might become so, and the hybrid hasn't tested any other charge. The valence-band top is the perfect cell's highest level, moved by r²SCAN's step from its k-point to the true top, and the gap of 0.5 eV is HSE06's by our DFT code. These values leave out spin–orbit coupling, which narrows the ground state's gap by 0.10 eV.", "The defect is neutral at every Fermi level, with no level found in the gap. No positive state was found to be stable in the gap. No negative state was found to be stable in the gap.", "Counting from the valence-band top, the study from r²SCAN's energies, in the same gap, has no level in the gap.", "At a charge of 0, it has 4 Cu at 2.95 to 2.98 Å and 8 Sb at 3.32 to 3.48 Å, where La had 4 Cu at 3.03 Å and 8 Sb at 3.36 to 3.48 Å.", "The 4f electrons of Tb are held in the core, so any band edge, level or trapping that they would bring is left out. Much of the conduction-band bottom lies on La, whose 4f levels r²SCAN misplaces, so the defect's levels are less sure than usual.", "The remaining notes are on the crystal's structure and ground state.", "The ground state's band edges weren't searched for again with spin–orbit coupling, so its gap with that may be too wide.", "In r²SCAN, a gap as narrow as this crystal's is often half the real one, or less."]}, "run_times": {"this_property": ["Our DFT code, r²SCAN single point (20 atoms, 3×3×3 k-mesh): 12 s on 4 vCPUs (Intel Xeon 6975P-C).", "Our DFT code, HSE06 single point with band energies (20 atoms, 32 k-points, bands at 1 k-point): 5.2 min on 16 vCPUs (Intel Xeon).", "Our DFT code, r²SCAN single point with band energies (20 atoms, 4×4×4 k-mesh, bands at 4 k-points): 39 s on 4 vCPUs (Intel Xeon).", "Our DFT code, r²SCAN DFPT permittivity and Born charges with their ground state (20 atoms, 3×3×3 k-mesh): 15 min on 16 vCPUs (Intel Xeon).", "Our DFT code, r²SCAN DFPT Γ-point phonons with their ground state (20 atoms, 3×3×3 k-mesh): 24 min on 16 vCPUs (AMD EPYC).", "pydefect, finite-size charge corrections, 12 runs: 2 to 3 s each on 4 vCPUs (AMD EPYC), summing to 28 s.", "Its runs, timed or not, include those on the perfect crystal, and the semilocal search for the defect's structures."]}}